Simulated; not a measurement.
{"formula": "AuPClF3", "space_group": "Pnma", "property": "lattice thermal conductivity", "of": {"temperature_K": 600}, "method": {"name": "the phonons' Boltzmann equation with three-phonon, four-phonon and isotope scattering, and wave-like tunnelling between branches, on forces from r²SCAN+rVV10", "program": "The DFT code, phono3py 4.13 and FourPhonon 1.3, with our own scripts for the force constants", "known_error": "In our tests near 300 K, some in PBEsol, crystals that were too anharmonic for this method or had imaginary modes came out at 0.3 to 4 times the measured value."}, "notes": ["An element's sites are numbered in the order in which the structure lists them.", "Wavevectors q are in the reciprocal axes of the conventional cell.", "The values leave out spin–orbit coupling.", "The remaining notes are on the crystal's structure and ground state.", "In a crystal of molecules, the gap in r²SCAN+rVV10 was typically 35 to 45% narrower than by G₀W₀ in our tests.", "With spin–orbit coupling a gap in r²SCAN+rVV10 is usually too narrow, so it needn't be nearer the real one than the gap without."], "caution": "Some of these results are doubtful; see the notes after them.", "values": {"conductivity_W_per_m_K": null}, "structure": {"cell": {"a": 17.828, "b": 5.348, "c": 4.513}, "sites": [["Au", "4c", 0.0314, 0.25, 0.1442], ["P", "4c", 0.1475, 0.25, -0.0056], ["Cl", "4c", 0.4172, 0.25, 0.1179], ["F", "4c", 0.1703, 0.25, 0.6653], ["F", "8d", 0.1959, 0.0299, 0.105]], "relaxed_in": "r²SCAN+rVV10", "starting_structure": "a measured one from the Crystallography Open Database"}, "ground_state": {"method": "r²SCAN+rVV10", "program": "dft", "energy_above_hull_meV_per_atom": 0, "magnetic_order": "none"}, "notes_on_the_results": {"notes": ["The conductivity isn't settled, since the calculation gives its phonons a mean width of 33.4% of their frequencies, counting none as over 100%, which is too wide for the method, whose limit is 8%. That width may be the method's error, since the crystal has stiff bonds, with phonons up to 941 cm⁻¹, and where such bonds swing, as in a molecular ion, this method can overstate four-phonon scattering. Without four-phonon scattering, whose calculated rates are unsure once they are so high, the mean width would be 7.6%. The fitted force constants give no imaginary phonon.", "Much of the heat would pass by tunnelling between modes, which this method overestimates in a crystal of weakly bound layers, chains or molecules. The solution itself came to 0.49 W/(m K), as a mean over directions. That and the figures below may be far off, and count as no values. In our tests, crystals that were too anharmonic mostly came out at 0.4 to 0.9 times their measured conductivities, but CuI at 4 times. The force constants were fitted to the forces in 58 randomly displaced supercells, with Born charges found by perturbation theory with r²SCAN.", "By direction, the solution came to 0.48 W/(m K) along a, 0.53 along b and 0.46 along c. The lowest isn't settled, since much of it is tunnelling between modes, which this method overestimates across weakly bound layers or chains. The middle principal value, 0.48, may be too high, since 89% of it is tunnelling between modes, which this method overestimates across weakly bound chains or molecules.", "The heat capacity is 2.14 MJ/(m³ K). In displacements as large as classical thermal motion's, the cubic forces are 22% of the harmonic ones. The strongest bonds set that figure, which says little of a loosely held atom. Over all the modes, most of which carry little heat, the phonons' widths are on average 33.4% of their frequencies, and would be 7.6% without four-phonon scattering. Four-phonon collisions make 55% of the scattering of those that carry the heat.", "Half of the heat is carried by phonons below 26 cm⁻¹, and nine tenths below 525, in a spectrum that reaches 941 and whose widest gap runs from 541 to 886. Half is carried by free paths of over 1.2 nm, in modes that hold 1.1% of the heat capacity. Half is carried by phonons that are faster than 1.0 km/s, and half by those that live longer than 1.1 ps. These medians follow whichever modes still carry the heat, so more scattering can raise them.", "By frequency, in steps of 100 cm⁻¹ from zero, the shares of the heat are 76, 4, 2, 1, 0 and 16%, with 2% above 600. By branch, counted from the lowest at each wavevector, the first 6 carry 15, 17, 11, 10, 8 and 4%, and the other 66 together 35%.", "These are the 8 modes with the largest shares of the heat on this mesh of 243 wavevectors, each with its number of equivalent wavevectors, its frequency, speed and lifetime, and their joint share: branch 3 at q = (0, 0, 1/9), ×2, 18 cm⁻¹, 1.9 km/s, 2.9 ps, 2.9%; branch 4 at q = (1/3, 0, 0), ×2, 15 cm⁻¹, 2.2 km/s, 2.8 ps, 2.8%; branch 57 at q = (1/3, 1/9, 0), ×4, 527 cm⁻¹, 2.6 km/s, 1.5 ps, 2.5%; branch 2 at q = (1/3, 0, 1/9), ×4, 13 cm⁻¹, 1.4 km/s, 3.0 ps, 2.4%; branch 57 at q = (1/3, 1/9, 1/9), ×8, 522 cm⁻¹, 1.7 km/s, 1.7 ps, 2.3%; branch 1 at q = (0, 1/9, 1/9), ×4, 11 cm⁻¹, 1.1 km/s, 3.9 ps, 2.1%; branch 2 at q = (1/3, 0, 0), ×2, 8 cm⁻¹, 1.2 km/s, 6.0 ps, 1.8%; branch 2 at q = (0, 1/9, 1/9), ×4, 12 cm⁻¹, 1.2 km/s, 2.8 ps, 1.7%. The modes nearest Γ also stand for the longer waves that the mesh misses, so their shares, and those of the lowest frequencies, depend on the mesh. The four-phonon rates are sampled at random, so the lifetime and share of a mode that is scattered mostly that way can be far off.", "It would be 38% higher without four-phonon scattering, the same with one isotope of each element, and the same by relaxation times, which treat every collision as resisting the flow. Tunnelling between modes gives 87% of it, or 0.42 W/(m K), which is left out of the shares of the heat above. In grains of 100 nm, whose walls scatter every phonon, it is 0.49 W/(m K), or 100% as much. That includes 0.43 W/(m K) of tunnelling, which was calculated again with the walls' scattering added to the modes' widths. Of the heat in those grains, tunnelling aside, half is carried below 26 cm⁻¹ and nine tenths below 525, and the lowest three branches carry 43%. Tunnelling isn't calculated again for the mean values without four-phonon scattering and with one isotope of each element, but is held at 0.42 W/(m K).", "By the fitted force constants, the lowest optical mode at Γ is 17 cm⁻¹, moving the atoms mostly along c, with 67% of its kinetic energy on Au, 14% on Cl and 12% on F; and the lowest mode of the waves that double the cell, at q = (1/2, 0, 0), is 9 cm⁻¹, moving the atoms mostly along c, with 62% of its kinetic energy on Au, 17% on F (11% on F2) and 12% on Cl. Under 40 cm⁻¹ the fit can be off by tens of cm⁻¹, and can hide a weak instability. A mode can be low because its atoms are heavy, so these shares needn't show which atom is held most loosely.", "At 600 K its phonons are strongly damped. Heat then also shifts their frequencies, which is left out, and can change the value by a third or more. The widths and the four-phonon share may be too high, and the conductivity too low, since the crystal has stiff bonds, with phonons up to 941 cm⁻¹, and where such bonds swing, as in a molecular ion, this method can overstate four-phonon scattering.", "A separate calculation of its harmonic spectrum, by frozen waves, found no imaginary mode at its own wavevectors.", "The remaining notes are on the crystal's structure and ground state.", "Its volume ends 7% smaller than in the measured structure from which it began. The calculation leaves out thermal and zero-point expansion."]}, "run_times": {"this_property": ["Drawing of randomly displaced supercells: 2 s on 4 vCPUs (AMD EPYC).", "r²SCAN+rVV10 single point, 62 runs: from 8 s (72 atoms, 4 k-points) to 39 s (120 atoms, 4 k-points) on 16 vCPUs (Intel Xeon), summing to 23 min.", "r²SCAN DFPT permittivity and Born charges with their ground state (24 atoms, 24 k-points, further k-points of its own for the field's response): 40 s on 16 vCPUs (Intel Xeon).", "phono3py and FourPhonon, phonon Boltzmann transport with three-phonon scattering and randomly sampled four-phonon processes, after a fit of force constants to given forces (24 atoms, 243 three-phonon q-points): 5.3 min on 16 vCPUs (AMD EPYC).", "Together these used 7.7 vCPU-hours."]}}